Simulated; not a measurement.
{"material": "AlN with Lu on 16.7% of the cation sites, as a (0001) film at -2% biaxial strain", "series": ["AlN with 8 X on cation sites, in a cell of 48 formula units, as a film at -2% strain: the element X changes", "AlN with n Lu on cation sites, in a cell of 48 formula units, as a film at -2% strain: the number n changes", "AlN with 8 Lu on cation sites, in a cell of 48 formula units, as a film: the strain changes"], "method": "Plane-wave PAW DFT in our DFT code, with static nuclei, in a neutral periodic cell of 48 formula units, Al40Lu8N48. Structures were searched with the learned potential PET-MAD, which also proposed the steps, and relaxed on r²SCAN+rVV10's forces at the k-point (¼, ¼, ¼). Values in r²SCAN, PBEsol and LDA are each relaxed again in that functional, on its own lattice, and HSE06's are single points on the r²SCAN+rVV10 structures. Energies, gaps and charges are taken on four k-points that include Γ, after a search for lower electronic states, which also tries spin in the main method, and in the others if the gap is narrow. A gap is between the last filled and the first empty level there, a defect's included. The smooth cutoff is centred at 570 eV, or 510 eV in HSE06. The film is a bulk cell with no surfaces, whose plane is held at this strain from the same composition's stress-free wurtzite phase (positive is tensile). Its height is free. The cations are in one fixed quasi-random arrangement. Coordinations are Hoppe's effective ones, with their weighted bond lengths. The dopants' and vacancies' sites aren't searched again in the reversed state, so it can differ in energy. Uniform reversal is a climbing elastic band on which the columns of atoms along c are held in step. The atoms are otherwise free. A barrier is its top over the starting state. That top wasn't tested for a second unstable direction, so a lower way may lie beside it. The polarisation is half the charge that a reversal moves along c, by Berry phases. Those phases, and the images' and the reversed state's energies, are at (¼, ¼, ¼). The steepest slope is the field along c at which the band's own path would run downhill throughout. Nothing is relaxed in a field, so it only estimates the intrinsic coercive field. Real films switch by nuclei and moving walls, at lower fields. The free path holds no atoms, and its barrier depends on the cell's size. It was searched with PET-MAD, on which its way between the saddles rests. The other methods have only the saddle that is highest in the main one.", "known_errors": ["The checks against measurements give mean differences, for r²SCAN+rVV10 unless another method is named. Our marks were set beforehand. A value's is in brackets, and changes between compositions or stresses have to be within 50% of their size, with 80% going the right way.", "The polarisation, against the remanent one of AlScN, AlBN, AlYN, AlGdN, GaScN and ZnMgO films: 7% off on 15 values (mark 10%); the changes are 37% off; 6 of 6 go the right way. This met our marks.", "The steepest slope of a uniform reversal's energy against its polarisation, in stress-free cells, against alloy films' coercive fields: 4.0 times as large on 9 values (mark 50%). This missed our marks. In clamped AlScN it's 6 times. Films switch by nuclei and moving walls.", "That slope's relative changes, against those of coercive fields: the changes are 39% off; 12 of 14 go the right way. This met our marks.", "Barriers have no measured values. Other dopants weren't checked, nor the effects of vacancies.", "VASP's r²SCAN+rVV10 differs by 1% on 6 barriers (of 228 meV per formula unit on average).", "In undoped crystals, on 24 barriers (of 409 meV per formula unit on average), the differences from the RPA are 3% for r²SCAN+rVV10, 4% for r²SCAN, 8% for PBEsol, 4% for LDA and 2% for HSE06.", "The free path is searched twice, the second time harder, and the lower sound one is kept. ", "Our DFT code warns that the Berry phases' mesh is coarse, but 2×2×4 k-points changed 7 polarisations by 0.2% at most.", "Another quasi-random arrangement of the dopants changed 12 uniform barriers by 4% on average, and 19 meV per formula unit at most."], "starting_state": {"r²SCAN+rVV10": {"a_A": 3.143, "c_A": 5.129, "c_over_a": 1.632, "mean_u": 0.3791, "least_and_most_buckling_of_a_column_A": [0.34, 0.72], "volume_per_cation_site_A3": 21.94, "by_element": {"Al": {"coordination": 4.0, "bond_A": 1.887, "bader_charge_e": 2.5}, "Lu": {"coordination": 4.0, "bond_A": 2.131, "bader_charge_e": 1.92}, "N": {"coordination": 3.8, "bond_A": 1.905, "bader_charge_e": -2.4}}, "mean_stress_in_the_plane_GPa": -8.0}, "gap_eV": {"r²SCAN+rVV10": 4.27, "HSE06": 5.04}}, "uniform_reversal": {"by the layered hexagonal structure": {"motion": "Each buckled layer flattens, and buckles the other way.", "barrier_meV_per_formula_unit": {"r²SCAN+rVV10": 536.3, "r²SCAN": 537.0, "PBEsol": 493.8, "LDA": 507.0, "HSE06": 537.9}, "polarisation_uC_per_cm2": {"r²SCAN+rVV10": 132.6, "r²SCAN": 132.2, "PBEsol": 131.9, "LDA": 134.0}, "steepest_slope_as_a_field_there_and_back_MV_per_cm": {"r²SCAN+rVV10": [42.5, 42.2], "r²SCAN": [42.7, 42.4], "PBEsol": [38.8, 38.6], "LDA": [40.2, 40.0]}, "reversed_state's_energy_meV_per_formula_unit": {"r²SCAN+rVV10": 4.2, "r²SCAN": 4.0, "PBEsol": 3.5, "LDA": 3.7}, "r²SCAN+rVV10": {"anions'_mean_travel_against_the_cations_A": 1.24, "effective_charge_of_an_anion_over_that_travel_e": -2.93, "images": {"charge_switched_uC_per_cm2": [0.0, 4.7, 16.0, 37.2, 65.7, 98.1, 132.6, 165.2, 196.3, 224.7, 247.3, 260.0, 265.2], "energy_meV_per_formula_unit": [0.0, 14.2, 67.9, 180.8, 341.4, 481.2, 536.2, 487.2, 359.1, 202.4, 81.0, 20.3, 4.2], "largest_force_left_eV_per_A": 0.03}}, "top": {"r²SCAN+rVV10": {"a_A": 3.143, "c_A": 4.714, "c_over_a": 1.5, "mean_u": 0.5, "least_and_most_buckling_of_a_column_A": [-0.01, 0.01], "volume_per_cation_site_A3": 20.16, "by_element": {"Al": {"coordination": 3.2, "bond_A": 1.789, "bader_charge_e": 2.51}, "Lu": {"coordination": 4.2, "bond_A": 2.089, "bader_charge_e": 1.9}, "N": {"coordination": 3.0, "bond_A": 1.805, "bader_charge_e": -2.41}}, "mean_stress_in_the_plane_GPa": -41.0}, "gap_eV": {"r²SCAN+rVV10": 2.81, "HSE06": 3.55}}}}, "lowest_free_path_found": {"search": "PET-MAD relaxed 10 paths, towards 1 reversed state. The one that was kept, by its r²SCAN+rVV10 top, began as the route by the layered hexagonal structure, taken by single columns. It has 21 high summits in PET-MAD, of which r²SCAN+rVV10 refined 1.", "barrier_meV_per_formula_unit": {"r²SCAN+rVV10": 78.7, "r²SCAN": 72.2, "PBEsol": 80.1, "LDA": 85.1, "HSE06": 67.7}, "r²SCAN+rVV10": {"barrier_eV_per_cell": 3.78, "barrier_over_the_lowest_uniform_one": 0.15, "columns_at_the_top": {"under a fifth of the way": 9, "on their way": 1, "over four fifths of the way": 14}}, "top": {"r²SCAN+rVV10": {"a_A": 3.143, "c_A": 5.283, "c_over_a": 1.681, "mean_u": 0.5297, "least_and_most_buckling_of_a_column_A": [-0.79, 0.76], "volume_per_cation_site_A3": 22.6, "by_element": {"Al": {"coordination": 3.9, "bond_A": 1.877, "bader_charge_e": 2.5}, "Lu": {"coordination": 4.0, "bond_A": 2.151, "bader_charge_e": 1.95}, "N": {"coordination": 3.6, "bond_A": 1.894, "bader_charge_e": -2.41}}, "mean_stress_in_the_plane_GPa": -8.0}, "gap_eV": {"r²SCAN+rVV10": 3.65, "HSE06": 4.44}}}, "changes": {"from": "AlN with Lu on 16.7% of the cation sites, as a (0001) film at 0% biaxial strain", "the barrier to uniform reversal by the layered hexagonal structure, in meV per formula unit": {"r²SCAN+rVV10": 154.9, "r²SCAN": 150.3, "PBEsol": 153.6, "LDA": 161.2, "HSE06": 150.5, "methods_agree_on_the_sign": "yes"}, "the barrier on the lowest free path found, in meV per formula unit": {"r²SCAN+rVV10": 1.7, "r²SCAN": -0.8, "PBEsol": 4.9, "LDA": 6.2, "HSE06": -4.3, "methods_agree_on_the_sign": "no"}, "the polarisation that reverses by the layered hexagonal structure, in μC/cm²": {"r²SCAN+rVV10": 10.7, "r²SCAN": 10.4, "PBEsol": 11.0, "LDA": 11.3, "methods_agree_on_the_sign": "yes"}}, "r²SCAN+rVV10_structure_at_the_top_by_the_layered_hexagonal_structure": {"cell_A": [[9.429, 0.0, 0.0], [0.0, 10.887, 0.0], [0.0, 0.0, 9.428]], "fractional_positions": {"Al": "0.9972 0.0055 0.9643; 0.1615 0.2454 0.9615; 0.9983 0.1640 0.2246; 0.1723 0.4079 0.2035; 0.9922 0.0003 0.4759; 0.1557 0.2483 0.4769; 0.9922 0.1684 0.7167; 0.1633 0.4061 0.7312; 0.0094 0.5007 0.9507; 0.1582 0.7591 0.9659; 0.0022 0.6765 0.2007; 0.1623 0.9305 0.1984; 0.0003 0.5058 0.4940; 0.1529 0.7526 0.4680; 0.9924 0.6692 0.7386; 0.1576 0.9258 0.7373; 0.3300 0.0048 0.9676; 0.5014 0.2488 0.9744; 0.3283 0.1744 0.2086; 0.5115 0.3989 0.2177; 0.5080 0.2425 0.4659; 0.3285 0.1641 0.7294; 0.3374 0.4915 0.9653; 0.4914 0.7475 0.9655; 0.4939 0.9279 0.2221; 0.4980 0.7513 0.4751; 0.5003 0.9222 0.7166; 0.8355 0.2559 0.9729; 0.6700 0.1599 0.2295; 0.6712 0.9964 0.4727; 0.8330 0.2516 0.4712; 0.6734 0.1605 0.7118; 0.8427 0.4185 0.7224; 0.6736 0.5009 0.9709; 0.8322 0.7467 0.9656; 0.8391 0.9187 0.2313; 0.6788 0.5026 0.4708; 0.8344 0.7491 0.4782; 0.6712 0.6734 0.7218; 0.8367 0.9151 0.7112", "Lu": "0.3255 0.0059 0.4690; 0.5194 0.4053 0.7210; 0.3128 0.6578 0.2156; 0.3339 0.4826 0.4650; 0.3232 0.6693 0.7189; 0.6687 0.9975 0.9695; 0.8584 0.4212 0.2237; 0.6605 0.6730 0.2208", "N": "0.9974 0.0050 0.2197; 0.1574 0.2467 0.2055; 0.9961 0.1635 0.4787; 0.1399 0.4053 0.4770; 0.9933 0.0057 0.7205; 0.1613 0.2418 0.7326; 0.9930 0.1688 0.9627; 0.1704 0.4114 0.9585; 0.0449 0.5222 0.2152; 0.1482 0.7726 0.1859; 0.9975 0.6657 0.4797; 0.1434 0.9103 0.4702; 0.0070 0.5018 0.7295; 0.1419 0.7659 0.7480; 0.9947 0.6640 0.9596; 0.1642 0.9294 0.9659; 0.3288 0.0099 0.2187; 0.5038 0.2365 0.2177; 0.3299 0.1959 0.4644; 0.5347 0.4027 0.4727; 0.3276 0.9993 0.7182; 0.5014 0.2196 0.7215; 0.3330 0.1698 0.9731; 0.5056 0.4143 0.9641; 0.3440 0.4665 0.2200; 0.4802 0.7701 0.2227; 0.3234 0.6785 0.4701; 0.5132 0.9130 0.4783; 0.3253 0.4823 0.7116; 0.5131 0.7585 0.7177; 0.3258 0.6590 0.9666; 0.4778 0.9088 0.9605; 0.6680 0.9951 0.2207; 0.8335 0.2363 0.2364; 0.6715 0.1597 0.4693; 0.8403 0.4201 0.4738; 0.6725 0.9971 0.7214; 0.8294 0.2553 0.7075; 0.6714 0.1841 0.9719; 0.8451 0.4192 0.9723; 0.6614 0.4886 0.2004; 0.8485 0.7579 0.2350; 0.6639 0.6656 0.4705; 0.8324 0.9149 0.4724; 0.6955 0.5150 0.7409; 0.8331 0.7527 0.7086; 0.6628 0.6712 0.9718; 0.8544 0.9043 0.9700"}}, "run_times": ["one route's r²SCAN+rVV10 relaxations and elastic bands in our DFT code, with starts and steps from PET-MAD (96 atoms): 1,180 s on 8 vCPUs (Intel Xeon).", "a search for paths with PET-MAD, and its r²SCAN+rVV10 saddles in our DFT code, 2 runs (96 atoms): 2,963 to 6,301 s each on 16 vCPUs (AMD EPYC, Intel Xeon).", "r²SCAN+rVV10 single points in our DFT code, with a search for lower electronic states and Bader charges (96 atoms): 520 s on 8 vCPUs (Intel Xeon).", "the phases, bands and saddle relaxed again in r²SCAN, in our DFT code, with steps from PET-MAD (96 atoms): 511 s on 8 vCPUs (Intel Xeon).", "r²SCAN single points in our DFT code, with a search for lower electronic states (96 atoms): 87 s on 8 vCPUs (Intel Xeon).", "the phases, bands and saddle relaxed again in PBEsol, in our DFT code, with steps from PET-MAD (96 atoms): 495 s on 8 vCPUs (Intel Xeon).", "PBEsol single points in our DFT code, with a search for lower electronic states (96 atoms): 157 s on 8 vCPUs (Intel Xeon).", "the phases, bands and saddle relaxed again in LDA, in our DFT code, with steps from PET-MAD (96 atoms): 482 s on 8 vCPUs (Intel Xeon).", "LDA single points in our DFT code, with a search for lower electronic states (96 atoms): 68 s on 8 vCPUs (Intel Xeon).", "HSE06 single points in our DFT code, with a search for lower electronic states (96 atoms): 26 s on one H100.", "r²SCAN+rVV10 single points in our DFT code, with a search for lower electronic states and Berry phases (96 atoms): 113 s on 8 vCPUs (AMD EPYC).", "r²SCAN single points in our DFT code, with a search for lower electronic states and Berry phases (96 atoms): 220 s on 8 vCPUs (AMD EPYC).", "PBEsol single points in our DFT code, with a search for lower electronic states and Berry phases (96 atoms): 126 s on 8 vCPUs (Intel Xeon).", "LDA single points in our DFT code, with a search for lower electronic states and Berry phases (96 atoms): 113 s on 8 vCPUs (Intel Xeon)."]}